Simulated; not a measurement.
{"material": "amorphous SiO₂/largely crystalline HfO₂ with an oxide layer of 50% Ca and 50% Sn", "family": "dipole layers between amorphous silica and largely crystalline hafnia", "design": {"dopant": "Sn", "codopant": "Ca", "share": 50}, "added_cations_1e14_per_cm2": {"Ca": 3.63, "Sn": 3.63}, "method": "Learned potentials made this structure. NEP89 quenched the two films, and PET-MAD relaxed them, and then, with every mass set to 25 u, melted the middle of the stack at 5000 K, held it at 3200 K for 4.5 ps, cooled it to 1400 K in 9 ps and then to 100 K, and relaxed it. r²SCAN at 500 eV (PAW, Γ point, dipole correction) then relaxed it for up to 12 steps, towards 0.12 eV/Å. Atoms tagged 0 stayed where the potentials put them, and those tagged 2 moved as one body. The undoped stacks' and crystalline oxides' values were calculated beforehand in the DFT code, with the same PAW files. A threshold shift is the vacuum step of a blank, which is the same stack with a layer of HfO₂, less this stack's.", "check_against_measurements": "This method missed its check: for six elements, differences between mean shifts were 0.32 V off, where 0.25 was allowed and predicting no change gives 0.44. That supports a large change's direction, and not its size. The other quantities are unchecked. No measured shift was compared for Ca. No measured shift was compared for Sn.", "limits": "There is no silicon channel, gate metal or fixed charge, and the layer was put at the interface by hand. The potentials have no explicit long-range electrostatics. PET-MAD's energies favour large dipoles more than r²SCAN's do, so it probably exaggerates differences between layers. The slab's free faces can set its gap. The melt's height is fixed by an assumed volume for each oxide, which the added thickness mostly repeats.", "note": "This is one small glass. Its step scatters from glass to glass by 0.6 to 1.2 V, depending on the layer, so only the mean of many is a prediction. A state's shares are as the DFT code divides it among the atoms, and another division would give other shares.", "zero_of_the_shifts": "The blank only adds HfO₂ to HfO₂, which should shift nothing, yet its vacuum step lies 0.26 ± 0.05 V from that of the stack with no layer, for an unknown cause. So the zero of these shifts is unsure by about that much, and those from the blank were mostly more negative than the measured ones.", "threshold_shift_of_all_cells_V": {"mean": -0.522, "standard_error": 0.074, "cells": 123, "mean_from_the_stack_with_no_layer": -0.273}, "r2SCAN": {"vacuum_step_hafnia_less_silica_eV": 0.496, "slab_gap_eV": 2.084, "highest_filled_state_shares": {"O": 0.96, "Si": 0.0, "Hf": 0.03, "Sn": 0.0, "Ca": 0.01}, "lowest_empty_state_shares": {"O": 0.58, "Si": 0.06, "Hf": 0.0, "Sn": 0.35, "Ca": 0.01}, "threshold_shift_V": -2.104, "largest_force_left_eV_per_angstrom": 0.064, "dopants": {"Ca": {"effective_coordination_number": 4.13, "oxygen_bond_angstrom": 2.27, "share_of_its_oxygens_on_Si": 0.31, "share_of_its_oxygens_on_Hf": 0.62}, "Sn": {"effective_coordination_number": 4.83, "oxygen_bond_angstrom": 2.022, "share_of_its_oxygens_on_Si": 0.44, "share_of_its_oxygens_on_Hf": 0.39}}, "Si_O_Si_bridges": 43, "oxygens_on_one_Si": 10, "O_O_bonds": 0}, "structure_from_the_learned_potentials": {"cell_angstrom": [10.5, 10.5, 29.0], "elements": "O O O Si O Si O Si O O O Si Si O Si O Si O O Si O O O Si Si O O O Si Si O Si O Si O Si O Si O Si O O Si O Si O O O O Si O O O O O O O O O O Si O Si O Si O O O O O Si O Hf Hf O Hf O O O O O O Hf O Hf Hf O Hf O Hf O O O O O Hf Hf Hf O O Hf O Hf O O O O Hf Hf O O O Hf O O O Hf O O Hf O O O Hf O O O O O O Hf O Hf O O O Hf O O Hf O O Hf O O Sn O Ca O O Ca Sn Sn Ca Ca O O O O Sn O O O O", "tags": "11101001101000111110100100000011100101010110010010110101001111001000111022211212212212111122111211121212112121212212112221222121211121221212122111111111111111111111", "positions_angstrom": [[2.599, 5.965, 10.014], [3.377, 1.936, 11.755], [4.706, 0.438, 9.907], [3.048, 6.274, 8.481], [5.715, 5.856, 9.879], [3.704, 4.766, 6.015], [3.866, 1.414, 7.526], [3.484, 0.471, 10.975], [6.874, 4.892, 12.185], [5.513, 8.206, 5.401], [8.133, 7.493, 11.718], [8.765, 9.824, 6.333], [5.03, 0.634, 8.343], [2.208, 0.648, 5.577], [9.709, 0.836, 10.723], [3.602, 9.777, 12.05], [5.647, 7.249, 9.023], [6.65, 9.522, 12.471], [8.502, 1.64, 9.893], [8.962, 6.721, 6.525], [3.547, 8.544, 14.338], [8.94, 5.704, 7.804], [10.147, 10.12, 5.489], [1.745, 6.087, 11.396], [7.987, 1.631, 8.32], [7.657, 6.452, 5.554], [0.04, 3.918, 8.962], [5.44, 9.821, 7.451], [5.764, 9.775, 5.844], [8.961, 4.293, 8.601], [1.32, 9.601, 13.399], [6.675, 8.14, 11.574], [1.001, 1.655, 8.415], [3.611, 1.467, 5.925], [2.461, 5.691, 5.412], [2.697, 8.783, 13.002], [8.666, 0.412, 7.523], [1.118, 0.32, 14.552], [1.766, 6.825, 7.659], [1.086, 0.122, 8.938], [6.324, 6.992, 7.598], [8.086, 4.431, 9.935], [3.097, 3.52, 11.39], [6.371, 1.542, 8.393], [6.106, 6.777, 5.993], [6.678, 1.615, 11.918], [8.414, 3.063, 7.671], [5.112, 5.533, 5.589], [2.259, 0.037, 10.014], [1.471, 6.856, 6.05], [6.307, 8.385, 9.993], [10.267, 10.168, 9.788], [4.819, 0.511, 5.249], [0.186, 6.178, 11.068], [8.879, 8.308, 6.93], [4.489, 4.349, 11.559], [3.632, 4.993, 7.636], [3.628, 3.132, 5.603], [7.691, 0.85, 14.212], [0.329, 2.011, 10.881], [7.506, 0.432, 12.716], [2.296, 7.363, 12.26], [1.202, 9.896, 5.995], [1.726, 8.403, 5.516], [5.57, 5.562, 11.464], [1.096, 9.805, 7.6], [4.09, 7.516, 8.679], [7.354, 10.024, 5.517], [5.526, 7.069, 12.15], [2.443, 3.33, 9.909], [0.971, 2.79, 9.558], [10.402, 6.494, 5.783], [4.102, 9.309, 23.317], [9.359, 9.304, 23.329], [5.249, 0.556, 23.751], [3.109, 9.48, 19.637], [4.456, 5.618, 18.106], [0.323, 2.304, 21.933], [2.345, 0.108, 15.643], [5.574, 5.808, 21.932], [5.245, 4.058, 23.746], [4.213, 7.693, 19.568], [4.098, 5.805, 23.317], [8.105, 2.304, 21.746], [5.665, 0.572, 18.266], [1.44, 0.556, 22.215], [1.7, 4.062, 19.972], [0.477, 7.57, 18.374], [1.434, 2.136, 18.13], [8.379, 5.764, 19.542], [0.326, 9.305, 21.934], [8.1, 5.807, 21.746], [1.687, 0.558, 20.109], [9.889, 6.043, 13.934], [1.786, 5.898, 18.191], [1.435, 7.554, 22.211], [2.954, 8.789, 16.354], [2.984, 2.316, 19.616], [9.471, 7.521, 19.852], [2.809, 0.56, 23.69], [5.606, 4.026, 18.604], [0.002, 7.55, 23.744], [3.122, 5.833, 19.643], [5.244, 7.556, 23.748], [8.004, 8.766, 15.466], [6.926, 0.527, 20.043], [8.063, 0.556, 23.708], [5.696, 7.362, 18.216], [4.099, 2.305, 23.319], [4.238, 0.684, 19.897], [2.848, 5.802, 21.728], [4.224, 2.504, 17.905], [1.436, 4.054, 22.212], [2.854, 9.316, 21.729], [6.998, 4.062, 20.139], [5.58, 9.309, 21.938], [8.242, 2.202, 19.577], [9.77, 5.92, 17.944], [2.805, 4.057, 23.685], [9.357, 2.301, 23.329], [0.32, 5.803, 21.929], [1.016, 3.945, 16.221], [8.06, 7.556, 23.702], [6.69, 4.056, 22.228], [0.002, 4.053, 23.747], [4.796, 7.817, 16.495], [2.852, 2.303, 21.728], [9.265, 3.801, 12.395], [2.806, 7.558, 23.68], [9.445, 0.544, 19.923], [8.246, 9.204, 19.63], [6.723, 9.2, 18.282], [9.354, 5.802, 23.328], [9.167, 1.377, 17.45], [8.059, 4.055, 23.702], [8.109, 9.313, 21.747], [0.567, 4.291, 18.084], [0.006, 0.553, 23.749], [1.273, 7.737, 16.362], [6.694, 0.557, 22.232], [6.78, 2.376, 18.207], [5.579, 2.306, 21.938], [6.689, 7.557, 22.229], [9.427, 3.823, 19.307], [6.973, 7.44, 20.081], [9.084, 5.84, 12.202], [4.046, 9.874, 17.794], [2.607, 2.343, 16.165], [4.233, 4.001, 20.05], [2.053, 4.576, 12.172], [0.347, 3.911, 14.131], [0.284, 0.453, 18.427], [8.323, 0.146, 16.039], [5.888, 9.046, 14.956], [10.02, 7.998, 14.982], [1.267, 1.851, 14.137], [9.001, 0.296, 12.035], [6.952, 5.699, 18.105], [1.718, 7.604, 20.077], [7.687, 3.196, 11.432], [1.666, 9.412, 18.166], [6.307, 0.406, 16.363], [10.236, 10.384, 15.264], [9.621, 9.236, 17.999]]}, "structure_after_r2SCAN": {"cell_angstrom": [10.5, 10.5, 29.0], "elements": "O O O Si O Si O Si O O O Si Si O Si O Si O O Si O O O Si Si O O O Si Si O Si O Si O Si O Si O Si O O Si O Si O O O O Si O O O O O O O O O O Si O Si O Si O O O O O Si O Hf Hf O Hf O O O O O O Hf O Hf Hf O Hf O Hf O O O O O Hf Hf Hf O O Hf O Hf O O O O Hf Hf O O O Hf O O O Hf O O Hf O O O Hf O O O O O O Hf O Hf O O O Hf O O Hf O O Hf O O Sn O Ca O O Ca Sn Sn Ca Ca O O O O Sn O O O O", "tags": "11101001101000111110100100000011100101010110010010110101001111001000111022211212212212111122111211121212112121212212112221222121211121221212122111111111111111111111", "positions_angstrom": [[2.555, 5.877, 9.964], [3.362, 1.843, 11.745], [4.679, 0.384, 9.892], [3.048, 6.274, 8.481], [5.684, 5.806, 9.859], [3.704, 4.766, 6.015], [3.866, 1.414, 7.526], [3.466, 0.367, 10.986], [6.836, 4.798, 12.172], [5.513, 8.206, 5.401], [8.128, 7.342, 11.714], [8.765, 9.824, 6.333], [5.03, 0.634, 8.343], [2.208, 0.648, 5.577], [9.686, 0.812, 10.758], [3.582, 9.659, 12.052], [5.645, 7.215, 9.033], [6.67, 9.433, 12.453], [8.481, 1.61, 9.897], [8.962, 6.721, 6.525], [3.391, 8.303, 14.329], [8.94, 5.704, 7.804], [10.147, 10.12, 5.489], [1.731, 5.955, 11.37], [7.987, 1.631, 8.32], [7.657, 6.452, 5.554], [0.04, 3.918, 8.962], [5.44, 9.821, 7.451], [5.764, 9.775, 5.844], [8.961, 4.293, 8.601], [1.231, 9.39, 13.244], [6.699, 8.049, 11.589], [0.945, 1.618, 8.424], [3.611, 1.467, 5.925], [2.461, 5.691, 5.412], [2.634, 8.627, 12.955], [8.666, 0.412, 7.523], [0.846, -0.118, 14.533], [1.766, 6.825, 7.659], [1.05, 0.09, 8.96], [6.324, 6.992, 7.598], [8.067, 4.38, 9.927], [3.097, 3.421, 11.354], [6.371, 1.542, 8.393], [6.106, 6.777, 5.993], [6.625, 1.548, 11.957], [8.414, 3.063, 7.671], [5.112, 5.533, 5.589], [2.232, -0.031, 10.019], [1.471, 6.856, 6.05], [6.333, 8.321, 10.005], [10.228, 10.144, 9.807], [4.819, 0.511, 5.249], [0.161, 6.054, 11.112], [8.879, 8.308, 6.93], [4.479, 4.266, 11.502], [3.632, 4.993, 7.636], [3.628, 3.132, 5.603], [7.604, 0.775, 14.268], [0.315, 1.983, 10.882], [7.452, 0.361, 12.761], [2.341, 7.219, 12.172], [1.202, 9.896, 5.995], [1.726, 8.403, 5.516], [5.552, 5.489, 11.445], [1.096, 9.805, 7.6], [4.09, 7.516, 8.679], [7.354, 10.024, 5.517], [5.52, 6.99, 12.146], [2.45, 3.233, 9.87], [0.946, 2.761, 9.558], [10.402, 6.494, 5.783], [3.895, 8.628, 23.344], [9.152, 8.624, 23.356], [5.042, -0.124, 23.778], [2.915, 8.82, 19.683], [4.244, 4.948, 18.131], [0.115, 1.624, 21.96], [1.95, -0.435, 15.725], [5.367, 5.127, 21.959], [5.038, 3.378, 23.773], [3.998, 7.036, 19.565], [3.891, 5.125, 23.344], [7.898, 1.624, 21.773], [5.459, -0.081, 18.283], [1.233, -0.124, 22.242], [1.499, 3.388, 20.003], [0.292, 6.89, 18.466], [1.206, 1.488, 18.179], [8.142, 5.107, 19.568], [0.118, 8.625, 21.961], [7.893, 5.127, 21.772], [1.481, -0.111, 20.122], [9.778, 5.735, 14.034], [1.568, 5.228, 18.251], [1.227, 6.874, 22.238], [2.719, 8.238, 16.366], [2.78, 1.64, 19.655], [9.262, 6.864, 19.89], [2.601, -0.12, 23.717], [5.396, 3.355, 18.629], [-0.205, 6.87, 23.771], [2.922, 5.157, 19.682], [5.037, 6.876, 23.775], [7.714, 8.372, 15.345], [6.725, -0.16, 20.047], [7.856, -0.124, 23.735], [5.456, 6.693, 18.21], [3.892, 1.625, 23.346], [4.048, 0.011, 19.925], [2.64, 5.122, 21.755], [4.014, 1.83, 17.939], [1.229, 3.374, 22.239], [2.646, 8.636, 21.756], [6.783, 3.404, 20.155], [5.373, 8.628, 21.964], [8.034, 1.534, 19.63], [9.551, 5.268, 17.978], [2.598, 3.377, 23.712], [9.149, 1.621, 23.356], [0.112, 5.122, 21.956], [0.809, 3.359, 16.295], [7.852, 6.876, 23.729], [6.483, 3.376, 22.255], [-0.206, 3.372, 23.774], [4.531, 7.178, 16.48], [2.645, 1.623, 21.755], [9.211, 3.654, 12.365], [2.598, 6.878, 23.707], [9.24, -0.138, 19.915], [8.022, 8.533, 19.632], [6.505, 8.539, 18.251], [9.147, 5.122, 23.355], [8.993, 0.734, 17.45], [7.851, 3.375, 23.729], [7.901, 8.633, 21.774], [0.345, 3.629, 18.165], [-0.201, -0.127, 23.776], [1.131, 7.094, 16.408], [6.487, -0.123, 22.259], [6.589, 1.708, 18.24], [5.372, 1.626, 21.965], [6.482, 6.877, 22.256], [9.203, 3.161, 19.354], [6.753, 6.773, 20.066], [9.084, 5.707, 12.258], [3.821, 9.257, 17.796], [2.384, 1.758, 16.227], [4.029, 3.326, 20.073], [2.046, 4.452, 12.121], [0.153, 3.524, 14.25], [0.082, -0.224, 18.433], [8.057, -0.274, 15.958], [5.607, 8.487, 14.996], [9.688, 7.472, 15.392], [1.024, 1.435, 14.207], [8.955, 0.312, 12.069], [6.741, 5.04, 18.098], [1.526, 6.934, 20.119], [7.624, 3.111, 11.406], [1.462, 8.74, 18.215], [6.046, -0.142, 16.327], [9.933, 9.837, 15.087], [9.429, 8.533, 17.976]]}, "run_times": ["melt and quench of 2 cells with the learned potential PET-MAD, 64 runs (164 atoms): 2,916 to 5,098 s each on 4 vCPUs (AMD EPYC, Intel Xeon).", "r²SCAN relaxation, 128 runs (164 atoms): 119 to 1,020 s each on 16 vCPUs (AMD EPYC, Intel Xeon).", "HSE06 single point, 2 runs (164 atoms): 821 to 843 s each on 16 vCPUs (Intel Xeon)."]}